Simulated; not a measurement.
{"formula": "Sc0.25Mn0.75S", "space_group": "Fm-3m", "property": "random alloy", "of": {"alloy": "Sc1-xMnxS", "x": 0.75}, "method": {"name": "r²SCAN on a special quasirandom cell of 64 atoms, at 0 K and without the entropy of mixing", "program": "The DFT code, and icet 4.0 for the arrangement", "known_error": "We have no test on such alloys, and in our tests on eight alloys of two metals, the mixing energy missed the measured or fitted one by 17 meV per atom on average, and by 48 in Cu–Au."}, "notes": ["The cell's spins were started in the antiferromagnetic order that was found for MnS. No other start was tried, so a lower state may exist, and a real alloy's spins may be disordered. The mixing energy is taken from each end member's own lowest state, which for ScS has no moments.", "In our tests on metals, r²SCAN made strong magnets' moments 14% too large on average, and gave moments to many that have no magnetic order, which can also shift a mixing energy.", "Without a U, r²SCAN's gap in a compound with moments on an open d shell can be several times too narrow, or missing.", "The distances are means over each shared site's 6 nearest atoms."], "structure": {"cell": {"a": 5.182}, "sites": [[{"Sc": 0.25, "Mn": 0.75}, "4a", 0, 0, 0], ["S", "4b", 0.5, 0.5, 0.5]], "relaxed_in": "r²SCAN", "starting_structure": "one between the relaxed ScS and MnS, both begun in the structure of ScS, which is a calculated one from the Materials Project"}, "values": {"mixing_energy_meV_per_atom": 24.5, "interaction_parameter_eV_per_shared_site": 0.262, "formation_energy_eV_per_atom": -1.309, "net_spin_moment_μB_per_atom": null, "mean_sizes_of_spin_moments_in_atomic_spheres_μB": {"Mn": 4.24, "Sc": 0.14}, "density_g_per_cm3": 4.03, "volume_Å3_per_atom": 17.4, "volume_above_vegards_law_percent": 0.2, "mean_nearest_neighbour_distances_Å": {"Sc–S": 2.61, "Mn–S": 2.59}}, "ground_state": {"method": "r²SCAN", "program": "dft", "energy_above_hull_meV_per_atom": 84}, "notes_on_the_results": {"notes": ["The cell has no gap in r²SCAN, so HSE06 wasn't run.", "Among measured and predicted phases the hull is of MnS (F-43m), Sc3S4 (C2/m) and Mn, and lies 59 meV per atom below the end members in this structure, from which the mixing energy is taken.", "The mixing energy takes the end members on the cell's own k-points, and would be 24.4 meV per atom with them on their usual meshes. In our tests on small cells of metals, the k-points left errors of up to 4 meV per atom in the mixing energy.", "The structure is the supercell's average, in ScS's symmetry, and the atoms lie up to 0.16 Å from its sites. A learned potential took the relaxation's first steps, and DFT finished it.", "The formation energy is relative to antiferromagnetic δ-Mn (lower in r²SCAN than its usual form), hcp Sc (ferromagnetic in r²SCAN, unlike the real metal; the moments lower that metal by about 40 meV per Sc atom) and orthorhombic S₈.", "The MnS on the hull lies 45 meV per atom below its usual form, which is in space group Fm-3m (COD 9008675).", "The cell's net moment of 0.01 μB per atom doesn't count as a value, since it may depend on this one arrangement, and on how its spins were started."]}, "run_times": {"this_property": ["r²SCAN single point, 4 runs (2 atoms): from 3 s (12×12×12 k-mesh, spin-polarised, light settings) to 4 s (6×6×6 k-mesh, spin-polarised) on 4 vCPUs (AMD EPYC), summing to 13 s.", "r²SCAN relaxation, 2 runs (2 atoms, 4 steps): 4 s (14×14×14 k-mesh) and 5 s (18×18×18 k-mesh) on 4 vCPUs (AMD EPYC).", "r²SCAN single point with band energies (2 atoms, 11×11×11 k-mesh, bands at 199 k-points): 4 s on 4 vCPUs (AMD EPYC).", "The learned potential PET-OMat, first guess at the structure, which DFT may not use (2 atoms): 10 s on 4 vCPUs (Intel Xeon).", "r²SCAN single point, 15 runs: from 4 s (2 atoms, 7×7×7 k-mesh, spin-polarised) to 34 s (4 atoms, 1,600 k-points, spin-polarised) on 4 vCPUs (Intel Xeon), summing to 3.0 min.", "r²SCAN single point (64 atoms, 100 k-points, spin-polarised): 8.2 min on 16 vCPUs (Intel Xeon).", "r²SCAN relaxation, 5 runs (spin-polarised): from 7 s (2 atoms, 1,024 k-points, 2 steps) to 19 s (2 atoms, 18×18×18 k-mesh, 4 steps) on 4 vCPUs (Intel Xeon), summing to 67 s.", "r²SCAN relaxation (64 atoms, 36 k-points, spin-polarised, 3 steps): 6.6 min on 16 vCPUs (Intel Xeon).", "r²SCAN single point with band energies, 2 runs (4 atoms, 500 k-points, spin-polarised): 8 s (bands at 8 k-points) and 16 s (bands at 99 k-points) on 4 vCPUs (Intel Xeon).", "The learned potential PET-OMat, relaxations of the shaken end members, with the choice of their supercell (64 atoms): 20 s on 4 vCPUs (Intel Xeon).", "icet and the learned potential PET-OMat, search for a special quasirandom structure, and its relaxation to start DFT from (64 atoms): 21 s on 4 vCPUs (Intel Xeon).", "r²SCAN relaxation, unconverged (64 atoms, 36 k-points, spin-polarised, 6 steps): 13 min on 16 vCPUs (Intel Xeon).", "Together these used 7.8 vCPU-hours.", "Its runs, timed or not, include those on its pure end members."]}}